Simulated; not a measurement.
{"formula": "InTi4N3", "space_group": "P6_3/mmc", "property": "optical response and colour of a metal", "method": {"name": "r²SCAN", "program": "dft", "known_error": "In our tests on 21 metals, its reflectance near 633 nm missed the measured one by 4 percentage points in the median, but by 19 to 28 in copper, TiN and AuAl₂, and in an earlier test by 38 in VN."}, "notes": ["The spectrum is that of independent particles, without local fields or spin–orbit coupling. The free electrons' damping isn't calculated, but taken as 0.1 eV. The transitions between bands are smeared by 0.1 eV, and their lifetimes, which would smooth peaks and dips, are left out.", "A reflectance is a flat surface's at normal incidence, and the colour is that of its mirror reflection in daylight. They and ε are means over polarisations. The film is free-standing and has that mean ε, and the sunlight is AM1.5G. The sphere is far smaller than the wavelength, and a value for a range is a mean over photon energy.", "The lowest plasmon is taken as the first energy at which ε₁ rises through zero with an ε₂ under 2, or under 5 if that zero is sharp. The strongest peak of energy loss can lie far higher. Over 8 eV ε₁ often grazes zero, so the plasmon can be many eV wide, and another zero could have counted. Its energy hasn't been tested against measurement."], "structure": {"cell": {"a": 3.02, "c": 23.909}, "sites": [["In", "2c", "1/3", "2/3", 0.25], ["Ti", "4e", 0, 0, 0.1492], ["Ti", "4f", "1/3", "2/3", 0.0523], ["N", "2a", 0, 0, 0], ["N", "4f", "1/3", "2/3", 0.6026]], "relaxed_in": "r²SCAN", "starting_structure": "a calculated one, made by putting other elements into a structure from the Materials Project or the Crystallography Open Database and relaxing it with the learned potential PET-OMat"}, "values": {"unscreened_plasma_energy_of_free_electrons_eV": 1.7, "least_unscreened_plasma_energy_over_polarisations_eV": 1.61, "polarisation_of_plasmon_and_onset": "along c", "lowest_plasmon_eV": 13.08, "interband_onset_eV": null, "reflectance_percent": {"450 nm": 53, "550 nm": 63, "633 nm": 65, "650 nm": 64}, "permittivity_at_633_nm": {"ε1": -9.4, "ε2": 29}, "interband_ε2": {"0.5 eV": 59, "0.75 eV": 65, "1 eV": 50, "1.25 eV": 34, "1.5 eV": 38, "2 eV": 27, "3 eV": 9.4, "5 eV": 9.8}, "plasmonic_quality_−ε1/ε2_at_633_nm": 0.32, "colour_CIELAB": {"L*": 83, "a*": 0, "b*": 10, "C*": 10}, "sunlight_absorbed_by_an_opaque_piece_percent": 39, "daylight_through_a_10_nm_film_percent": 24, "width_of_hyperbolic_range_eV": 0.0, "absorption_of_a_small_sphere_in_water_um2_per_um3": {"400 to 700 nm": 19, "700 to 1350 nm": 3.8}, "mean_interband_ε2_from_800_to_2500_nm": 49}, "ground_state": {"method": "r²SCAN", "program": "dft", "energy_above_hull_meV_per_atom": 0, "magnetic_order": "none"}, "notes_on_the_results": {"notes": ["The free electrons' plasma energy is 1.70 eV (1.6 across c and 1.9 along c). The plasmon is given for light polarised along c, where the crystal conducts best. That polarisation's ε₁ first rises through zero at 0.14 eV, but with an ε₂ of 144 that is too damped to count as a plasmon. The lowest zero that is sharp, or has little loss, is the plasmon at 13.08 eV.", "Up to 8 eV, the mean ε₂ of the transitions between bands has local peaks of 10 at 4.9 eV and 8.7 at 7.0 eV. For light polarised along c, the ε₂ of the transitions between bands is already over 1 at 0.3 eV, the lowest energy that is looked at, so no onset is given. A clear window, in which it stays under 1 just above the plasmon, is looked for only where the plasmon lies under 5 eV.", "At 633 nm, depending on the polarisation, it reflects 63% across c and 70% along c, a contrast of 6 points by the unrounded values.", "Between 0.5 and 5 eV, a small sphere of it in water absorbs with its most prominent peak at 3.33 eV, where its cross-section for each volume is 46 μm² per μm³ and ε is −1.9 + 6.6i for the polarisation that absorbs most. The sphere's plasmon needs ε₁ near −3.5 and a small ε₂.", "From 3.07 eV to 3.48 eV, ε₁ is negative for one polarisation and positive for another, and that is the widest of several such stretches. But to count as hyperbolic it has to be larger in size than ε₂ in both, and no such range is 0.05 eV wide. Within that stretch it comes nearest at 3.24 eV, where ε is −3.3 + 7.5i across c and 0.93 + 7.3i along c."]}, "run_times": {"this_property": ["r²SCAN single point with independent-particle optics (16 atoms, 392 k-points, 102 empty bands): 37 min on 4 vCPUs (AMD EPYC)."]}}